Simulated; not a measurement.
{"formula": "CsBiSnCl6", "space_group": "P312", "property": "lattice thermal conductivity", "of": {"temperature_K": 300}, "method": {"name": "harmonic phonons by finite displacements in r²SCAN+rVV10", "program": "Our DFT code for the forces and phonopy 4.13 for the interpolation, with our own scripts for the force constants and sums", "known_error": "In our tests of r²SCAN, 11 of 136 crystals with a measured structure had an imaginary mode, and in 7 crystals whose lowest mode was at 20i to 73i cm⁻¹, VASP's lay within 9 cm⁻¹ of it."}, "notes": ["The vibrations are calculated without spin–orbit coupling, which can shift them with such heavy atoms.", "The remaining notes are on the crystal's structure and ground state.", "Without spin–orbit coupling, the gap in r²SCAN+rVV10 of a compound of Pb, Bi or Po can be far wider than the real one, as it is in PbTe and Bi₂Te₃.", "With spin–orbit coupling a gap in r²SCAN+rVV10 is usually too narrow, so it needn't be nearer the real one than the gap without."], "caution": "Some of these results are doubtful; see the notes after them.", "values": {"conductivity_W_per_m_K": null}, "structure": {"cell": {"a": 7.275, "c": 7.255}, "sites": [["Cs", "1a", 0, 0, 0], ["Bi", "1d", "1/3", "2/3", 0.5], ["Sn", "1f", "2/3", "1/3", 0.5], ["Cl", "6l", 0.0126, 0.3872, 0.2784]], "relaxed_in": "r²SCAN+rVV10", "starting_structure": "a calculated one from the Alexandria database"}, "ground_state": {"method": "r²SCAN+rVV10", "program": "our DFT code", "energy_above_hull_meV_per_atom": 68, "magnetic_order": "none"}, "notes_on_the_results": {"notes": ["No conductivity was calculated, since the Boltzmann equation needs every phonon to be real.", "There are imaginary modes at 4 of the 4 wavevectors that were calculated. The lowest calculated mode is 48i cm⁻¹ at Γ. It has 87% of its kinetic energy on Cl, and moves the atoms mostly perpendicular to c. Cl moves furthest. So the crystal would distort at 0 K, unless zero-point motion prevents it. Heat can make such a structure stable, which harmonic phonons can't show."]}, "run_times": {"this_property": ["Our DFT code, r²SCAN+rVV10 single point, 13 runs (9 atoms, 4×4×4 k-mesh): 19 to 33 s each on 4 vCPUs (Intel Xeon), summing to 6.6 min.", "Our DFT code, r²SCAN+rVV10 single point, 34 runs (18 atoms, 32 k-points): 8 to 31 s each on 16 vCPUs, summing to 11 min.", "Our DFT code, r²SCAN DFPT permittivity and Born charges with their ground state (9 atoms, 4×4×4 k-mesh, further k-points of its own for the field's response): 11 s on 16 vCPUs (Intel Xeon).", "phonopy, phonon spectrum and thermal properties from given force constants (9 atoms): 3 s on 4 vCPUs (Intel Xeon).", "phonopy, phonon density of states from given force constants (9 atoms): 2 s on 4 vCPUs (Intel Xeon).", "Together these used 3.3 vCPU-hours."]}}